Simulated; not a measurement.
{"formula": "Cu2AgGa8", "space_group": "C2/m", "property": "orbital make-up of the electronic states", "method": {"name": "r²SCAN, with Löwdin's projections of the states", "program": "our DFT code", "known_error": "In our tests on 61 crystals, our DFT code and VASP agreed within 0.05 eV on a centre and 1 point on a share nine times in ten, but another choice of orbitals often changes a share by 10 to 60% of itself, and typically moves a centre by 0.1 eV, or by 0.3 for an early metal's d and 0.7 for a metal's p."}, "notes": ["Our DFT code projects the states on free atoms' orbitals, made orthogonal by Löwdin's method, and our own script averages over energy, so counts and shares are approximate.", "A shell's centre is the mean energy of the middle 80% of its filled states, over all its element's atoms, and its marks are the means around their 10% and 90% points. Its count includes its share of the bonds, so a formally empty shell has one too.", "Energies are from the Fermi level, and states are counted down to −12 eV, or −17 for Ga 4s and Ga 4p. A shell may have gaps between its marks, so its centre is a mean and needn't be a level. Weight in a distant band can pull a mark far out, and the centre too.", "Densities of states are of both spins, and are converged to about 5%, except beside narrow peaks and in dips. Those at the Fermi level are averaged over about 0.1 eV, so beside a steep edge they take in its tail.", "The rest of the states lies in shells that aren't named, such as most elements' outer s, or in no orbital, as between the atoms. Most metals' empty p shells aren't projected on, so their neighbours' counts and shares take in part of that weight."], "structure": {"cell": {"a": 11.159, "b": 7.176, "c": 4.911, "beta": 103.04}, "sites": [["Cu", "4i", 0.2248, 0, 0.3027], ["Ag", "2a", 0, 0, 0], ["Ga", "4i", 0.1974, 0, 0.7849], ["Ga", "4i", 0.4151, 0, 0.1395], ["Ga", "8j", 0.1069, 0.2812, 0.3981]], "relaxed_in": "r²SCAN", "starting_structure": "a calculated one from the Alexandria database"}, "values": {"filled_shells": {"Cu 3d": {"electrons_per_atom": 9.7, "centre_eV": -3.89, "lower_mark_eV": -5.0, "upper_mark_eV": -2.9}, "Ag 4d": {"electrons_per_atom": 9.8, "centre_eV": -5.24, "lower_mark_eV": -6.3, "upper_mark_eV": -3.9}, "Ga 4s": {"electrons_per_atom": 1.2, "centre_eV": -6.02, "lower_mark_eV": -10.1, "upper_mark_eV": -1.3}, "Ga 4p": {"electrons_per_atom": 2.0, "centre_eV": -4.09, "lower_mark_eV": -8.9, "upper_mark_eV": -0.7}}, "states_at_the_fermi_level_per_eV_per_atom": 0.34, "mean_states_per_eV_per_atom_in_ranges_from_the_fermi_level": {"−1.5 to 0 eV": 0.32, "−0.3 to 0 eV": 0.32, "0 to 0.3 eV": 0.36, "0 to 1.5 eV": 0.34}, "shares_at_the_fermi_level_percent": {"Ga 4p": 64, "Ga 4s": 22, "Cu 3d": 6, "Ag 4d": 1, "the rest": 7}, "states_at_the_fermi_level_per_eV_per_atom_of_its_element": {"Cu 3d": 0.11, "Ag 4d": 0.056, "Ga 4s": 0.1, "Ga 4p": 0.3}}, "ground_state": {"method": "r²SCAN", "program": "our DFT code", "energy_above_hull_meV_per_atom": 144, "magnetic_order": "none"}, "notes_on_the_results": {"notes": ["Within 1.5 eV of the Fermi level the density of states, per eV and atom and averaged over about 0.1 eV, is highest (0.38) at the upper end of that range. Within 1.5 eV of the Fermi level it is lowest (0.26) at −1.25 eV."]}, "run_times": {"this_property": ["Our DFT code, r²SCAN single point with density of states (11 atoms, 288 k-points, 1,694-point k-mesh for the density of states): 80 s on 16 vCPUs (Intel Xeon)."]}}